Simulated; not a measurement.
{"formula": "NaCoF6", "space_group": "R-3m", "property": "magnetic ordering temperature, exchange couplings and magnons", "method": {"name": "r²SCAN+U (U = 2.3 eV on Co) fit to collinear orders' energies, with a classical Monte Carlo", "program": "The DFT code and UppASD 6.0.2", "known_error": "On oxides and fluorides with a U it was mostly too low, and came within a quarter of the measured ordering temperature for 7 of 9 in our first test but only 1 of 11 in a second, where it gave 0.1 to 2 times the measured one, and it was far too high for a ferromagnetic iodide."}, "notes": ["The couplings are from the energies of collinear orders, with the relaxed crystal held. 18 runs were made, in cells of up to 32 atoms. The k-meshes have 24 to 50 points.", "The magnons are from linear spin-wave theory without anisotropy.", "The Curie–Weiss temperature is much rougher than an ordering temperature, and can have the wrong sign where couplings compete.", "A coupling's neighbours are the number of such pairs that an atom of its first site has, on average.", "With the same couplings, quantum spins S would have mean-field and Curie–Weiss temperatures (S + 1)/S times as large as these classical ones.", "With a U the couplings and magnons may still be too strong. Classical spins order too low, which can hide that in the temperature.", "The remaining notes are on the crystal's structure and ground state.", "In our tests on five chlorides and bromides, the gap in r²SCAN with a U was up to 1.5 eV too narrow. We have tested no fluoride, whose gap may be several eV too narrow.", "r²SCAN+U can choose the wrong magnetic order, or give one to a crystal that really has none."], "caution": "The crystal's structure or ground state is in some doubt; see the notes after the results.", "values": {"neel_temperature_K": 9.2, "mean_field_temperature_K": 14, "curie_weiss_temperature_K": -20, "model_keeps_the_order": true, "magnon_bandwidth_meV": 3.8, "fastest_magnon_speed_km_per_s": 1.7, "slowest_magnon_speed_km_per_s": 0.98, "mean_spins_with_what_they_induce_μB": {"Co": 2.0}, "chief_couplings": [{"pair": "Co–Co", "distance_Å": 4.65, "neighbours": 6, "spins": "opposed", "J_meV": -0.73}, {"pair": "Co–Co", "distance_Å": 5.97, "neighbours": 6, "spins": "parallel", "J_meV": -0.11}, {"pair": "Co–Co", "distance_Å": 6.47, "neighbours": 2, "spins": "opposed", "J_meV": -0.01}, {"pair": "Co–Co", "distance_Å": 7.14, "neighbours": 6, "spins": "parallel", "J_meV": -0.02}, {"pair": "Co–Co", "distance_Å": 9.31, "neighbours": 6, "spins": "parallel", "J_meV": 0.0}]}, "structure": {"cell": {"a": 7.142, "c": 6.474}, "sites": [["Na", "3a", 0, 0, 0], ["Co", "3b", 0, 0, 0.5], ["F", "18h", 0.1143, 0.8857, 0.659]], "relaxed_in": "r²SCAN+U (U = 2.3 eV on Co)", "starting_structure": "a calculated one, made by putting other elements into a structure from the Materials Project or the Crystallography Open Database and relaxing it with the learned potential PET-OMat"}, "ground_state": {"method": "r²SCAN+U", "program": "dft", "energy_above_hull_meV_per_atom": 19, "magnetic_order": "antiferromagnetic"}, "notes_on_the_results": {"notes": ["They are fitted to E = −Σ J e·e over pairs of unit vectors, so a positive J favours parallel spins. There are 6 couplings, out to 9.3 Å, which take in those of longer bonds. Of the couplings, 1 is too small to tell from none, and taken as none. The fit misses the energies by 0.00 meV per spin, where those energies span 4.4 meV per spin.", "All of one atom's couplings add up to: Co +3.61 meV. In such a sum each counts as positive where it favours this order. In the model, parallel spins lie 4.4 meV per spin above this order, with the structure held.", "In the model this order is stable against every small turn, so no spiral, canting or other order lies lower.", "The remaining notes are on the crystal's structure and ground state.", "Another structure of this formula, one from OQMD in space group P-1, lies 15 meV per atom below the crystal."]}, "run_times": {"this_property": ["r²SCAN+U single point, 8 runs (spin-polarised): from 10 s (32 atoms, 25 k-points) to 26 s (16 atoms, 48 k-points) on 4 vCPUs (Intel Xeon), summing to 2.4 min.", "r²SCAN+U single point, 10 runs (32 atoms, spin-polarised): from 8 s (30 k-points) to 22 s (24 k-points) on 16 vCPUs (Intel Xeon), summing to 2.6 min.", "UppASD, classical Heisenberg Monte Carlo temperature scan with the model's ground state and spin waves (2 spins and 26 couplings per cell, supercells of some thousands of spins): 22 s on 16 vCPUs (AMD EPYC).", "Together these used 57 vCPU-minutes."]}}